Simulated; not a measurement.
{"formula": "Na3LaU2Te6", "space_group": "C2/m", "property": "orbital make-up of the electronic states", "method": {"name": "r²SCAN+rVV10, with Löwdin's projections of the states", "program": "our DFT code", "known_error": "In our tests on 61 crystals, our DFT code and VASP agreed within 0.05 eV on a centre and 1 point on a share nine times in ten, but another choice of orbitals often changes a share by 10 to 60% of itself, and typically moves a centre by 0.1 eV, or by 0.3 for an early metal's d and 0.7 for a metal's p."}, "notes": ["Our DFT code projects the states on free atoms' orbitals, made orthogonal by Löwdin's method, and our own script averages over energy, so counts and shares are approximate.", "A shell's centre is the mean energy of the middle 80% of its filled states, over all its element's atoms, and its marks are the means around their 10% and 90% points. Its count includes its share of the bonds, so a formally empty shell has one too.", "Energies are from the valence-band top, and states are counted down to −12 eV, or −17 for La 5d, U 6d, Te 5s and Te 5p. A shell may have gaps between its marks, so its centre is a mean and needn't be a level. Weight in a distant band can pull a mark far out, and the centre too.", "In reality the 5f states of U are much changed by spin–orbit coupling and by correlation, which are left out, so their figures are only a rough guide.", "The shares of the highest filled and the lowest empty state are means over any states that are degenerate with them. Those within 0.3 eV can differ, since a flatter band nearby can outweigh that state.", "The rest of the states lies in shells that aren't named, such as most elements' outer s, or in no orbital, as between the atoms. Most metals' empty p shells aren't projected on, so their neighbours' counts and shares take in part of that weight.", "The d shells of La and U are wide enough to take in part of the neighbours' states, so their weight in the filled states can be too high.", "The f shell of La is empty in the free atom, so its count is mixed in from other states, and its weight in the filled states depends much on the projection.", "These states are calculated without spin–orbit coupling, which would split Te 5p.", "The remaining notes are on the crystal's structure and ground state.", "A partly filled 5f shell has several states in r²SCAN, and a calculation can end in one that is up to 0.1 eV per atom above the lowest, with another gap and another ranking of the magnetic orders.", "The ground state's moments on uranium are the spins alone, without the orbital moments that spin–orbit coupling brings. The real moments on uranium, and their order, may be quite different, or they may vanish.", "The ground state's band edges weren't searched for again with spin–orbit coupling, so its gap with that may be too wide. The ground state's two gaps alone don't show whether spin–orbit coupling has inverted the bands.", "With moments on an open 5f shell, the gap in r²SCAN+rVV10 was typically one to two thirds of HSE06's in our tests, both without spin–orbit coupling, which may narrow them.", "With spin–orbit coupling a gap in r²SCAN+rVV10 is usually too narrow, unless the bands are inverted, so it needn't be nearer the real one than the gap without.", "r²SCAN+rVV10 can choose the wrong magnetic order, or give one to a crystal that really has none."], "structure": {"cell": {"a": 7.889, "b": 13.665, "c": 7.876, "beta": 109.52}, "sites": [["Na", "2a", 0, 0, 0], ["Na", "4g", 0, 0.3346, 0], ["La", "2d", 0, 0.5, 0.5], ["U", "4h", 0, 0.1669, 0.5], ["Te", "4i", 0.2438, 0, 0.7443], ["Te", "8j", 0.2497, 0.1687, 0.2557]], "relaxed_in": "r²SCAN+rVV10", "starting_structure": "a calculated one from the Alexandria database"}, "values": {"filled_shells": {"La 5d": {"electrons_per_atom": 1.9, "centre_eV": null, "lower_mark_eV": null, "upper_mark_eV": -1.6}, "La 4f": {"electrons_per_atom": 0.2, "centre_eV": -2.02, "lower_mark_eV": -4.2, "upper_mark_eV": -0.7}, "U 6d": {"electrons_per_atom": 2.0, "centre_eV": null, "lower_mark_eV": null, "upper_mark_eV": -2.1}, "U 5f": {"electrons_per_atom": 3.2, "centre_eV": -0.25, "lower_mark_eV": -1.7, "upper_mark_eV": 0.0}, "Te 5s": {"electrons_per_atom": 1.7, "centre_eV": -11.05, "lower_mark_eV": -11.4, "upper_mark_eV": -10.5}, "Te 5p": {"electrons_per_atom": 4.7, "centre_eV": -2.66, "lower_mark_eV": -3.8, "upper_mark_eV": -1.8}}, "shares_within_0.3_eV_of_the_valence_band_top_percent": {"U 5f": 90, "Te 5p": 5, "U 6d": 2, "La 5d": 2, "the rest": 1}, "shares_within_0.3_eV_of_the_conduction_band_bottom_percent": {"U 6d": 49, "La 5d": 27, "Te 5p": 9, "U 5f": 4, "La 4f": 1, "the rest": 9}, "shares_of_the_highest_filled_state_percent": {"U 5f": 86, "Te 5p": 8, "La 5d": 2, "U 6d": 2, "La 4f": 1, "the rest": 1}, "shares_of_the_lowest_empty_state_percent": {"U 6d": 53, "La 5d": 29, "Te 5p": 8, "the rest": 9}}, "ground_state": {"method": "r²SCAN+rVV10", "program": "our DFT code", "energy_above_hull_meV_per_atom": 0, "magnetic_order": "antiferromagnetic"}, "notes_on_the_results": {"notes": ["Part of La 5d lies far down, among the s bands, which pull its lower mark down to −9.3 eV, and can pull its centre too, which comes out at −3.29 eV, so neither is given as a value.", "Part of U 6d lies far down, among the s bands, which pull its lower mark down to −10.7 eV, and can pull its centre too, which comes out at −3.69 eV, so neither is given as a value."]}, "run_times": {"this_property": ["Our DFT code, r²SCAN+rVV10 single point with density of states, with its SCF unconverged (24 atoms, 48 k-points, 280-point k-mesh for the density of states, spin-polarised): 22 min on 16 vCPUs (Intel Xeon).", "Our DFT code, r²SCAN+rVV10 single point with density of states (24 atoms, 48 k-points, 280-point k-mesh for the density of states, spin-polarised): 22 min on 32 vCPUs (Intel Xeon).", "Together these used 17 vCPU-hours."]}}